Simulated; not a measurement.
{"formula": "BiAuS2", "space_group": "R-3m", "property": "refractive index and optical absorption", "method": {"name": "r²SCAN with spin–orbit coupling, by independent particles, with the shift that would give HSE06's gap without the coupling, and without excitons, local fields or phonons", "program": "dft", "known_error": "In our tests it missed 15 measured gaps of compounds of Tl, Pb or Bi by 0.4 eV on average, mostly too low, and eight refractive indices were 4% too high."}, "notes": ["Each transition is smeared by 0.1 eV, which limits how well an onset is placed.", "The remaining notes are on the crystal's structure and ground state.", "Without spin–orbit coupling, the gap in r²SCAN+rVV10 of a compound of Pb, Bi or Po can be far wider than the real one, as it is in PbTe and Bi₂Te₃.", "With spin–orbit coupling a gap in r²SCAN+rVV10 is usually too narrow, so it needn't be nearer the real one than the gap without."], "caution": "Some of these results are doubtful; see the notes after them.", "structure": {"cell": {"a": 4.165, "c": 22.36}, "sites": [["Bi", "3a", 0, 0, 0], ["Au", "3b", 0, 0, 0.5], ["S", "6c", 0, 0, 0.3987]], "relaxed_in": "r²SCAN+rVV10", "starting_structure": "a calculated one from the Alexandria database"}, "values": {"refractive_index_at_long_wavelengths": 3.1, "electronic_permittivity": 9.58, "refractive_index_at_589_nm": 4.05, "refractive_index_at_589_nm_by_polarisation": {"across c": 3.95, "along c": 4.27}, "birefringence_at_long_wavelengths": 0.273, "birefringence_at_589_nm": 0.322, "abbe_number": null, "onset_of_direct_absorption_at_1_per_μm_eV": 1.76, "onset_above_band_gap_eV": 0.91, "onset_of_direct_absorption_at_10_per_μm_eV": 2.17, "direct_absorption_at_589_nm_per_μm": 6.6, "efficiency_of_an_ideal_solar_cell_0.5_μm_thick_by_direct_absorption_percent": 10.3}, "ground_state": {"method": "r²SCAN+rVV10", "program": "dft", "energy_above_hull_meV_per_atom": 91, "magnetic_order": "none"}, "notes_on_the_results": {"notes": ["Every transition is moved up by 0.52 eV, which without the coupling would make the least direct gap 2.40 eV, as in HSE06. The coupling narrows r²SCAN's least direct gap by 0.71 eV, to 1.17 eV, which the shift makes 1.70 eV. It narrows r²SCAN's band gap by 0.60 eV, and the same change turns the 1.44 eV in HSE06 into 0.84 eV.", "The absorption at 589 nm is rough: near that height above the edge, a sum on this k-mesh without the coupling is up to 30% off the converged absorption. The absorption that is given below without the coupling is the converged one.", "Some polarisation reaches 1 per μm at 1.72 eV, and at 2.02 eV all of them do, a spread of 0.30 eV. By axis, it is first reached at 1.72 eV across c and 2.02 eV along c.", "Up to 9 eV, the mean ε₂, smoothed, has peaks of 12 at 2.9 eV, 13 at 3.9 eV and 12 at 4.4 eV.", "Light of 589 nm lies above the direct gap, so the index there is the real part of a complex one, which we haven't tested and which can change fast with the wavelength. The mean index rises by 0.3099 from 656 to 486 nm, for an Abbe number of 9.9, which doesn't count, since the crystal absorbs at or near those wavelengths.", "Sunlight (AM1.5G) offers 52.4 mA/cm² above the band gap of 0.84 eV, of which a film 500 nm thick on a mirror, with no reflection at its front, absorbs 20.9 by direct transitions. With only the radiative loss of a perfect absorber with that gap, a film's efficiency would be 10.3%. With so indirect a gap a real film also absorbs with a phonon's help, as silicon does, and could be far more efficient.", "Without the coupling, by the same functional and shift, absorption would reach 1 per μm at 2.41 eV, which is 0.97 eV above its band gap of 1.44 eV; the spread between polarisations would be 0.39 eV; the index at 589 nm would be 3.31; a film's efficiency would be 7.2%.", "The remaining notes are on the crystal's structure and ground state.", "Another structure of this formula, one built by analogy with a form of AgBiS₂, in space group P3_221, lies 36 meV per atom below the crystal."]}, "run_times": {"this_property": ["r²SCAN single point, 2 runs (4 atoms): 4 s (100 k-points) and 8 s (392 k-points) on 4 vCPUs (AMD EPYC).", "r²SCAN single point with band energies, 6 runs (4 atoms, 100 k-points): from 5 s (bands at 15 k-points) to 8 s (bands at 30 k-points) on 4 vCPUs (AMD EPYC), summing to 39 s.", "HSE06 single point with band energies (4 atoms, 196 k-points, bands at 3 k-points): 13 s on 16 vCPUs (AMD EPYC).", "r²SCAN+SOC single point with band energies (4 atoms, 100 k-points, with a search for the band edges over many further k-points): 8 s on 16 vCPUs (AMD EPYC).", "r²SCAN+SOC single point with independent-particle optics (4 atoms, 392 k-points, 25,088-point k-mesh for the optics, 42 empty bands): 19 min on 16 vCPUs (AMD EPYC).", "r²SCAN single point with independent-particle optics (4 atoms, 392 k-points, 25,088-point k-mesh for the optics, 21 empty bands): 89 s on 16 vCPUs (AMD EPYC).", "r²SCAN single point with independent-particle optics (4 atoms, 196 k-points, 21 empty bands): 61 s on 4 vCPUs (AMD EPYC).", "Together these used 5.6 vCPU-hours."]}}